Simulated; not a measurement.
{"formula": "SrPd5Sn3", "space_group": "Cmcm", "property": "electric field gradients and quadrupole couplings", "method": {"name": "r²SCAN", "program": "our DFT code", "known_error": "In our tests on 74 crystals, 83 quadrupole couplings of various elements lay typically 10% from the measured ones, and within 25% four times in five, though small ones can be far off."}, "notes": ["The gradients are for atoms at rest. Vzz is the tensor's principal value of largest size. A coupling is the size of eQVzz/h, for the isotope's tabulated quadrupole moment Q (Stone, IAEA, INDC(NDS)-0833, 2021). A site's number counts its element's sites in the structure's order.", "Spin–orbit coupling is left out, which can move the gradients at and beside Sn. In our tests it moved some heavy elements' by next to nothing, and Bi's in Bi₂Se₃ by over half."], "caution": "Some of these results are doubtful; see the notes after them.", "structure": {"cell": {"a": 4.146, "b": 13.761, "c": 13.379}, "sites": [["Sr", "4c", 0, 0.1631, 0.25], ["Pd", "4a", 0, 0, 0], ["Pd", "8f", 0, 0.1927, 0.5713], ["Pd", "8f", 0, 0.4558, 0.1438], ["Sn", "4c", 0, 0.8935, 0.25], ["Sn", "8f", 0, 0.3772, 0.5406]], "relaxed_in": "r²SCAN", "starting_structure": "a calculated one from the Alexandria database"}, "values": {"sites": {"Sr": {"Vzz_1e21_V_per_m2": 0.1, "asymmetry": 0.71, "isotope": "87Sr", "quadrupole_coupling_size_MHz": 0.755, "highest_NQR_line_MHz": 0.12}, "Pd1": {"Vzz_1e21_V_per_m2": -6.52, "asymmetry": 0.37, "Vzz_axis": "at 69° to its shortest bond (to Sn)", "isotope": "105Pd", "quadrupole_coupling_size_MHz": 104, "highest_NQR_line_MHz": 30.4}, "Pd2": {"Vzz_1e21_V_per_m2": -4.89, "asymmetry": 0.28, "Vzz_axis": "at 15° to its shortest bond (to Sn)", "isotope": "105Pd", "quadrupole_coupling_size_MHz": 78.1, "highest_NQR_line_MHz": 23.1}, "Pd3": {"Vzz_1e21_V_per_m2": -4.81, "asymmetry": 0.65, "Vzz_axis": "towards a neighbouring Pd", "isotope": "105Pd", "quadrupole_coupling_size_MHz": 76.7, "highest_NQR_line_MHz": 21.5}, "Sn1": {"Vzz_1e21_V_per_m2": 9.36, "asymmetry": 0.1}, "Sn2": {"Vzz_1e21_V_per_m2": -9.13, "asymmetry": 0.27}}}, "ground_state": {"method": "r²SCAN", "program": "our DFT code", "energy_above_hull_meV_per_atom": 40, "magnetic_order": "none"}, "notes_on_the_results": {"notes": ["By Löwdin's projections, Pd1's d orbitals hold 9.37 electrons, and dxy + dx²−y² − (dxz + dyz)/2 − dz² is −0.02, with z along the axis of Vzz; Pd2's d orbitals hold 9.38 electrons, and dxy + dx²−y² − (dxz + dyz)/2 − dz² is +0.06, with z along the axis of Vzz; Pd3's d orbitals hold 9.36 electrons, and dxy + dx²−y² − (dxz + dyz)/2 − dz² is +0.04, with z along the axis of Vzz. These counts move charge from anions to cations, so they compare only between sites with like neighbours, and to about 0.03 electron. A positive imbalance makes Vzz more positive, but uneven p orbitals, which aren't counted, often outweigh it.", "The gradient at Pd1, Pd2 and Pd3 is what is left of large parts that cancel. In our repeats of gradients over 0.3 × 10²¹ V/m² that passed our other checks, our DFT code's and VASP's sizes differed by over a quarter at 3 of 36 sites of Pd and 12 of 55 of Pt.", "At Sr, Sn1 and Sn2, a coarser mesh of k-points may change the gradient by up to a quarter, or by 0.04 × 10²¹ V/m² where it is small."]}, "run_times": {"this_property": ["Our DFT code, r²SCAN single point with electric field gradients, 2 runs (18 atoms): 34 s (576 k-points) and 37 s (240 k-points) on 16 vCPUs.", "Our DFT code, r²SCAN single point (18 atoms, 240 k-points): 45 s on 16 vCPUs (Intel Xeon).", "Together these used 31 vCPU-minutes."]}}